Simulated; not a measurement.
{"formula": "Ce12Re5C15", "space_group": "P-62m", "property": "magnetic ground state among collinear orders", "method": {"name": "r²SCAN", "program": "dft", "known_error": "On compounds of Ce, Yb and the actinides in our tests, it told rightly whether a magnet has a net moment or is an antiferromagnet in 29 of 41, and gave moments to 30 of 43 that have no magnetic order. Its competing phases and elements may have used any of our builds. Put on one zero, their energies agreed within 0.13 meV per atom in nine of ten, but about one magnetic run in fifty ended in another state."}, "notes": ["The moments are spins alone, and a site's is that within a sphere whose radius is about 0.4 of its atom's shortest bond.", "A label such as Ce1 counts that element's sites, in the structure's order.", "The values with spin–orbit coupling rest on a further run, with no atom moved and the spins started along c. All the others leave it out. A small change in Ce's spin doesn't show that the coupling matters little.", "The polarisation is averaged over about 0.1 eV.", "r²SCAN leaves the 4f electron of trivalent Ce at the Fermi level, which can make an insulator a metal. A partly filled 4f shell has several states in r²SCAN, and a calculation can end in one that is up to 0.1 eV per atom above the lowest.", "r²SCAN can give a metal moments that are too large, or that the real one lacks, and can choose the wrong order.", "The moment on Ce is the spin alone, without the orbital moment, which opposes the spin and is usually larger."], "caution": "Some of these results are doubtful; see the notes after them.", "structure": {"cell": {"a": 10.914, "c": 5.286}, "sites": [["Ce", "3f", 0.2077, 0, 0], ["Ce", "3f", 0.5791, 0, 0], ["Ce", "6k", 0.1872, 0.4606, 0.5], ["Re", "2c", "1/3", "2/3", 0], ["Re", "3g", 0.8502, 0, 0.5], ["C", "3g", 0.2123, 0, 0.5], ["C", "3g", 0.55, 0, 0.5], ["C", "3g", 0.6739, 0, 0.5], ["C", "6j", 0.1862, 0.4716, 0]], "relaxed_in": "r²SCAN", "starting_structure": "a calculated one from the Materials Project"}, "values": {"magnetic_order": "ferromagnetic", "kind_of_order_is_decided_in_this_method": false, "net_moment_μB_per_formula_unit": 10.48, "magnetisation_T": 0.22, "site_moments_μB": {"Ce1": 0.73, "Ce2": 0.81, "Ce3": 0.58, "Re1": 0.09}, "spin_polarisation_at_fermi_level_percent": 70, "with_spin_orbit": {"sizes_of_spin_moments_μB": {"Ce": {"from": 0.56, "to": 0.78}}, "net_spin_moment_μB_per_formula_unit": 10.18}, "without_it_on_the_same_k_points": {"sizes_of_spin_moments_μB": {"Ce": {"from": 0.58, "to": 0.81}}, "net_spin_moment_μB_per_formula_unit": 10.56}, "list_of_orders": [{"order": "spins opposed in none of the Ce1–Ce3 pairs at 3.62 Å and all of the Ce2–Ce3 pairs at 3.84 Å", "energy_meV_per_magnetic_atom": -5.1}, {"order": "spins opposed in none of the Ce1–Ce3 pairs at 3.62 Å and 2/3 of the Ce2–Ce3 pairs at 3.84 Å", "energy_meV_per_magnetic_atom": -3.6}, {"order": "spins opposed in 1/3 of the Ce1–Ce3 pairs at 3.62 Å and all of the Ce2–Ce3 pairs at 3.84 Å", "energy_meV_per_magnetic_atom": -3.3}, {"order": "parallel spins", "energy_meV_per_magnetic_atom": 0}]}, "ground_state": {"method": "r²SCAN", "program": "dft", "energy_above_hull_meV_per_atom": 0}, "notes_on_the_results": {"notes": ["By their coarse meshes of k-points, the list's energies can be several meV off.", "The magnetic order is undecided, since the lowest states are too close to rank with confidence. One of them has a net moment of 6.9 μB per formula unit, and the values are for another.", "This is the lowest state found from 62 collinear starts. The list's distances and energies, per Ce, are from rougher runs with fewer k-points, on the structure relaxed from parallel spins. With the two compared states relaxed and with the full k-points, the best other state (spins opposed in half of the Ce1–Ce3 pairs at 3.62 Å and none of Ce2–Ce3 at 3.84 Å) lies 1.6 meV per Ce higher. The list leaves out further states, from −2.8 up.", "Spin–orbit coupling takes the ground state's density of states at the Fermi level from 0.68 to 0.87 per eV per atom. So large a change may come from a sharp peak, and is then unreliable."]}}